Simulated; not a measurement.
{"formula": "KAmPO4", "space_group": "Pnma", "property": "relaxed structure and formation energy", "method": {"name": "r²SCAN", "program": "dft", "known_error": "On compounds of Pa to Cm in our tests, with or without rVV10, it missed over 50 measured formation enthalpies by 0.07 to 0.08 eV per atom and 147 volumes by 2.2% on average."}, "notes": ["DFT took every step of the relaxation. No distortion of lower symmetry was looked for, except any that an order of spins or orbitals brings, so the crystal may be unstable against one.", "The values with spin–orbit coupling rest on a further run, with no atom moved and the spins started along c. All the others leave it out. With Pa to Cm we haven't tested the coupling's effect on the formation energy against measurement, and it can differ much between functionals and between programs.", "The hull is built from a list of measured and predicted phases of these elements, in the same method. Most of those were relaxed by a learned potential and then loosely by DFT, which in a few left the potential's cell as it was.", "In our tests the cohesive energies of Th to Cm missed by up to 1 eV per atom.", "The density takes Am's mass number as 243.", "A label such as O1 counts that element's sites, in the structure's order.", "Our list of phases has no other structure of this formula, so none was compared.", "Nearly all the compounds of Am from which the hull is built are copies of like elements' compounds, so a missing competing phase is likelier than usual.", "A partly filled 5f shell has several states in r²SCAN, and a calculation can end in one that is up to 0.1 eV per atom above the lowest, with another gap and another ranking of the magnetic orders. In our tests against measurement, r²SCAN bound trivalent americium too weakly, by about 0.8 eV for each Am atom, and tetravalent by 0.4. So it can make americium divalent where it really isn't.", "The moments on americium are the spins alone, without the orbital moment. In trivalent americium, the usual kind, the orbital moment cancels the spin, so americium may really have no moment.", "Americium has no stable isotope, so this crystal is radioactive.", "With spin–orbit coupling a gap in r²SCAN is usually too narrow, so it needn't be nearer the real one than the gap without.", "r²SCAN can choose the wrong magnetic order, or give one to a crystal that really has none."], "values": {"formation_energy_eV_per_atom": -2.736, "energy_above_hull_meV_per_atom": 31, "cohesive_energy_eV_per_atom": 5.29, "band_gap_eV": 1.11, "gap_is_direct": true, "least_direct_gap_eV": 1.11, "density_g_per_cm3": 6.28, "volume_Å3_per_atom": 14.24, "magnetic_order": "antiferromagnetic", "kind_of_order_is_decided_in_this_method": true, "net_moment_μB_per_formula_unit": 0.0, "formation_energy_with_spin_orbit_eV_per_atom": -2.701, "band_gap_with_spin_orbit_eV": 0.49, "dimensions_of_bonding": 3, "is_polar": false, "nearest_neighbours_Å": {"P–O": 1.54, "Am–O": 2.58, "K–O": 2.67}, "neighbours": {"K": "10 O at 2.67 to 3.07 Å [1 more O at 3.45 Å]", "Am": "9 O at 2.58 to 3.00 Å", "P": "4 O (3 at 1.54 and 1 at 1.55 Å)", "O1": "1 P at 1.54 Å, 3 Am (1 at 2.64 and 2 at 3.00 Å) and 1 K at 2.67 Å", "O2": "1 P at 1.55 Å, 2 Am at 2.60 and 2.77 Å and 3 K (2 at 2.80 and 1 at 2.95 Å)", "O3": "1 P at 1.54 Å, 2 Am at 2.58 and 2.64 Å and 3 K (1 at 2.85, 1 at 2.96 and 1 at 3.07 Å)"}, "shortest_distances_of_other_pairs_Å": {"K–P": 3.16, "Am–P": 3.19, "K–Am": 3.69, "Am–Am": 3.85, "K–K": 3.96}, "lowest_mixture_of_other_formulas": [{"formula": "K3Am(PO4)2", "space_group": "P2_1/m", "share_of_atoms": 0.667, "formation_energy_eV_per_atom": -2.701, "structure_is_by_analogy": true}, {"formula": "AmPO4", "space_group": "P2_1/c", "share_of_atoms": 0.179, "formation_energy_eV_per_atom": -2.998, "structure_is_by_analogy": true}, {"formula": "Am2O3", "space_group": "Ia-3", "share_of_atoms": 0.119, "formation_energy_eV_per_atom": -3.215}, {"formula": "AmP", "space_group": "Fm-3m", "share_of_atoms": 0.036, "formation_energy_eV_per_atom": -1.345}], "energy_above_that_mixture_meV_per_atom": 31}, "structure": {"cell": {"a": 7.38, "b": 5.551, "c": 9.733}, "sites": [["K", "4c", 0.1568, 0.25, 0.0834], ["Am", "4c", -0.0015, 0.25, 0.6931], ["P", "4c", 0.2282, 0.25, 0.415], ["O", "4c", 0.0191, 0.25, 0.4221], ["O", "4c", 0.3064, 0.25, 0.5629], ["O", "8d", 0.2077, 0.5218, 0.8383]], "relaxed_in": "r²SCAN", "before_relaxation": {"source": "a guess, made by putting other elements into another crystal's structure, with its cell estimated from like compounds, by learned potentials and a fit to DFT's volumes", "space_group": "Pnma", "cell": {"a": 7.324, "b": 5.536, "c": 9.638}, "sites": [["K", "4c", 0.1588, 0.25, 0.0821], ["Am", "4c", 0.0011, 0.25, 0.6959], ["P", "4c", 0.2255, 0.25, 0.4147], ["O", "4c", 0.0165, 0.25, 0.4251], ["O", "4c", 0.309, 0.25, 0.5624], ["O", "8d", 0.2119, 0.5214, 0.8362]]}}, "notes_on_the_results": {"notes": ["Through its 9 O, Am shares faces with 2 Am, edges with 2 Am and 3 P, and corners with 2 Am and 3 P. Through its 4 O, P shares edges with 3 Am, and corners with 3 Am. That count leaves out K.", "The formation energy is relative to bcc K, distorted double hcp Am (antiferromagnetic in r²SCAN, unlike the real metal), black P (measured enthalpies usually start from red P or else from white P, which lies higher) and O₂ molecules.", "The relaxed crystal is itself among the listed phases, one built by analogy with a form of KEuPO₄.", "The band gap is direct, at Γ. The valence bands are as high at the zone-boundary point k = (0.5, 0, 0), to within 0.01 eV. r²SCAN puts the filled 5f levels of americium too high and the empty ones too low, so the real gap may be much wider than r²SCAN's, as it was by 1.5 to 2 eV in our tests of three dioxides. Here k is in the reciprocal axes of the conventional cell."]}, "run_times": {"relaxation_and_ground_state": ["r²SCAN single point (28 atoms, 24 k-points, spin-polarised): 2.3 min on 4 vCPUs (Intel Xeon).", "r²SCAN single point, 18 runs (spin-polarised): from 19 s to 2.0 min (both of those: 56 atoms, 24 k-points, light settings) on 16 vCPUs, summing to 14 min.", "r²SCAN relaxation (28 atoms, 48 k-points, spin-polarised, 8 steps): 3.6 min on 16 vCPUs (Intel Xeon).", "r²SCAN single point with band energies, 3 runs (28 atoms, spin-polarised): from 19 s (18 k-points, bands at 12 k-points) to 57 s (96 k-points, bands at 57 k-points) on 16 vCPUs (AMD EPYC), summing to 1.9 min.", "r²SCAN+SOC single point with band energies, 2 runs (28 atoms, 18 k-points): 2.0 min (bands at 12 k-points) and 10 min (with a search for the band edges over many further k-points) on 16 vCPUs (AMD EPYC).", "Together these used 8.6 vCPU-hours."]}}